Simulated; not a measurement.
{"formula": "In3SnSe6", "space_group": "P2_1/m", "property": "relaxed structure and formation energy", "method": {"name": "r²SCAN+rVV10", "program": "dft", "known_error": "On layered crystals in our tests, it missed measured formation enthalpies by 0.08 eV per atom and volumes by 1.9% on average. Its competing phases and elements may have used any of our builds. Put on one zero, their energies agreed within 0.13 meV per atom in nine of ten, but about one magnetic run in fifty ended in another state."}, "notes": ["The values with spin–orbit coupling rest on a further run, with no atom moved. All the others leave it out.", "The hull is built from a list of measured and predicted phases of these elements, in the same method. Most of those were relaxed by a learned potential and then loosely by DFT, which in a few left the potential's cell as it was.", "The states at the Fermi level are averaged over about 0.1 eV.", "A label such as In1 counts that element's sites, in the structure's order.", "The formation energy is relative to fcc In, grey Sn and trigonal Se.", "Our list of phases has no other structure of this formula, so none was compared."], "caution": "Some of these results are doubtful; see the notes after them.", "values": {"formation_energy_eV_per_atom": -0.552, "energy_above_hull_meV_per_atom": 68, "cohesive_energy_eV_per_atom": 3.31, "band_gap_eV": 0.0, "states_at_fermi_level_per_eV_per_atom": 0.12, "unenhanced_sommerfeld_coefficient_mJ_per_K2_per_mol_of_atoms": 0.28, "density_g_per_cm3": 6.09, "volume_Å3_per_atom": 25.55, "magnetic_order": "none", "formation_energy_with_spin_orbit_eV_per_atom": -0.55, "band_gap_with_spin_orbit_eV": 0.0, "states_at_fermi_level_with_spin_orbit_per_eV_per_atom": 0.12, "dimensions_of_bonding": 2, "is_polar": false, "nearest_neighbours_Å": {"In–Se": 2.66, "Sn–Se": 2.74}, "neighbours": {"In1": "6 Se (3 at 2.66, 1 at 2.82 and 2 at 2.94 Å) [InSe₆ octahedron, uneven bonds, angles 76 to 106°]", "In2": "6 Se at 2.66 to 3.17 Å", "In3": "6 Se (5 at 2.68 to 2.75 and 1 at 3.51 Å) [InSe₅ square pyramid]", "Sn": "5 Se (1 at 2.74, 2 at 2.81 and 2 at 2.83 Å) [SnSe₅ square pyramid]", "Se1": "3 In (2 at 2.66 and 1 at 3.17 Å) and 1 Sn at 2.74 Å", "Se2": "4 In (1 at 2.66, 2 at 2.71 and 1 at 3.51 Å)", "Se3": "3 In (1 at 2.68 and 2 at 2.75 Å)", "Se4": "2 Sn at 2.81 Å and 2 In at 2.84 Å", "Se5": "3 In (2 at 2.66 and 1 at 2.68 Å)", "Se6": "3 In (1 at 2.82 and 2 at 2.94 Å) and 2 Sn at 2.83 Å"}, "shortest_distances_of_other_pairs_Å": {"In–In": 3.64, "In–Sn": 3.65, "Sn–Sn": 3.89}, "lowest_mixture_of_other_formulas": [{"formula": "In2Se3", "space_group": "I4_1/amd", "share_of_atoms": 0.75, "formation_energy_eV_per_atom": -0.674, "structure_is_by_analogy": true}, {"formula": "SnSe2", "space_group": "P-3m1", "share_of_atoms": 0.15, "formation_energy_eV_per_atom": -0.443, "structure_is_from": "the Materials Project"}, {"formula": "SnSe", "space_group": "Pnma", "share_of_atoms": 0.1, "formation_energy_eV_per_atom": -0.478, "structure_is_from": "the Materials Project"}], "energy_above_that_mixture_meV_per_atom": 68}, "structure": {"cell": {"a": 11.693, "b": 3.89, "c": 12.89, "beta": 119.35}, "sites": [["In", "2e", 0.0743, 0.25, 0.3855], ["In", "2e", 0.2688, 0.25, 0.0425], ["In", "2e", 0.6372, 0.25, 0.689], ["Sn", "2e", 0.2692, 0.25, 0.7594], ["Se", "2e", 0.0426, 0.25, 0.7727], ["Se", "2e", 0.3239, 0.25, 0.4368], ["Se", "2e", 0.489, 0.25, 0.2543], ["Se", "2e", 0.64, 0.25, 0.0606], ["Se", "2e", 0.85, 0.25, 0.906], ["Se", "2e", 0.855, 0.25, 0.4212]], "relaxed_in": "r²SCAN+rVV10", "before_relaxation": {"source": "a calculated one from the Alexandria database", "space_group": "P2_1/m", "cell": {"a": 12.076, "b": 3.935, "c": 13.131, "beta": 116.8}, "sites": [["In", "2e", 0.0621, 0.25, 0.3665], ["In", "2e", 0.2913, 0.25, 0.0532], ["In", "2e", 0.6549, 0.25, 0.6973], ["Sn", "2e", 0.2471, 0.25, 0.7547], ["Se", "2e", 0.0395, 0.25, 0.786], ["Se", "2e", 0.3024, 0.25, 0.4282], ["Se", "2e", 0.4841, 0.25, 0.2641], ["Se", "2e", 0.6405, 0.25, 0.0709], ["Se", "2e", 0.8404, 0.25, 0.9101], ["Se", "2e", 0.8646, 0.25, 0.4184]]}}, "notes_on_the_results": {"notes": ["DFT reaches this structure both by itself and after a learned potential has taken the relaxation's first steps. No distortion of lower symmetry was looked for, except any that an order of spins or orbitals brings, so the crystal may be unstable against one.", "In a separate calculation of its elastic constants at 0 K, a strain lowered the structure's energy, so it came out mechanically unstable. These values are for it undistorted.", "Through its 6 Se, In1 shares edges with 4 In and 3 Sn, and corners with 5 In (In–Se–In 110 to 139°) and 2 Sn. Through its 6 Se, In2 shares a face with 1 Sn, edges with 4 In, and corners with 2 In (In–Se–In 133°) and 2 Sn. Through its 6 Se, In3 shares edges with 6 In, and corners with 3 In (In–Se–In 110 to 139°). Through its 5 Se, Sn shares a face with 1 In, edges with 3 In and 2 Sn, and corners with 4 In.", "The strongest bonds, judged by their lengths, form layers, and the shortest contact between those is Se–Se at 3.45 Å.", "No moments survive from a start with parallel spins.", "Its electrons could fill whole bands, but these overlap the next by at least 0.87 eV."]}, "run_times": {"relaxation_and_ground_state": ["The learned potential PET-MAD, first guess at the structure, which DFT may not use (20 atoms): 16 s on 4 vCPUs (Intel Xeon).", "r²SCAN+rVV10 single point, 4 runs (20 atoms): from 8 s (70 k-points, light settings) to 22 s (70 k-points, spin-polarised, light settings) on 16 vCPUs, summing to 48 s.", "r²SCAN+rVV10 relaxation, 4 runs (20 atoms): from 15 s (32 k-points, 8 steps) to 1.9 min (192 k-points, 6 steps) on 16 vCPUs, summing to 4.1 min.", "r²SCAN+rVV10 single point with band energies (20 atoms, 90 k-points, bands at 156 k-points): 28 s on 16 vCPUs (AMD EPYC).", "r²SCAN+rVV10 single point with density of states (20 atoms, 48 k-points, 384-point k-mesh for the density of states): 24 s on 16 vCPUs (AMD EPYC).", "r²SCAN+rVV10+SOC single point with density of states (20 atoms, 48 k-points, 384-point k-mesh for the density of states): 2.4 min on 16 vCPUs (Intel Xeon).", "Together these used 2.2 vCPU-hours."]}}